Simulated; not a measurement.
{"formula": "InN", "space_group": "P6_3mc", "property": "relaxed structure and ground state", "method": {"name": "r²SCAN+rVV10", "program": "dft", "in_general": "The crystal is relaxed with density functional theory in a plane-wave PAW code, using r²SCAN+rVV10, with spin. That is r²SCAN, a meta-GGA functional, with the nonlocal rVV10 term for dispersion forces. DFT starts from a learned potential's guess (PET-MAD or PET-OMat) where that lies near the starting structure, and from the starting structure too where the guess goes far. A few collinear magnetic orders are tried wherever a moment survives, and the relaxation keeps the starting symmetry unless such an order lowers it. All this is at 0 K, for perfectly ordered crystals, without zero-point energy, spin–orbit coupling or a Hubbard U."}, "structure": {"cell": {"a": 3.538, "c": 5.706}, "sites": [["In", "2b", "1/3", "2/3", 0], ["N", "2b", "1/3", "2/3", 0.3794]], "relaxed_in": "r²SCAN+rVV10", "starting_structure": "a measured one from the Crystallography Open Database", "before_relaxation": {"space_group": "P6_3mc", "cell": {"a": 3.533, "c": 5.693}, "sites": [["In", "2b", "1/3", "2/3", 0], ["N", "2b", "1/3", "2/3", 0.375]]}}, "values": {"volume_Å3_per_atom": 15.46, "density_g_per_cm3": 6.92, "formation_energy_eV_per_atom": -0.151, "cohesive_energy_eV_per_atom": 3.87, "band_gap_eV": 0.06, "least_direct_gap_eV": 0.06, "magnetic_order": "none"}, "measured": ["Measured at an unlisted temperature: a = 3.533 Å and c = 5.693 Å (Juza and Hahn, Zeitschrift für anorganische und allgemeine Chemie, 1938; COD 1010169). Cells that old were often given in kX units, and so may be 0.2% too short. The relaxed volume is 0.5% larger. In the measured cell, the relaxed fractional coordinates put every atom within 0.02 Å of its measured place."], "notes_on_the_results": {"notes": ["Relaxed InN: space group P6_3mc, 4 atoms in the primitive cell, 15.46 Å³ per atom, 6.92 g/cm³", "Neighbours: In has 4 N at 2.16 Å [InN₄ tetrahedron]. N has 4 In at 2.16 Å. The shortest In–In distance is 3.51 Å.", "Formation energy: −0.151 eV per atom, from fcc In (space group Fm-3m) and N₂ molecules.", "Magnetism: no moments survive from a start with parallel spins.", "Band gap (r²SCAN+rVV10): 0.06 eV, direct, at Γ."]}, "run_times": {"this_calculation": ["r²SCAN+rVV10 single point, 3 runs (4 atoms): from 2 s (600 k-points, light settings) to 9 s (196 k-points, spin-polarised) on 4 vCPUs (Intel Xeon), summing to 16 s.", "r²SCAN+rVV10 relaxation (4 atoms, 847 k-points, 4 steps): 36 s on 4 vCPUs (Intel Xeon).", "r²SCAN+rVV10 relaxation (4 atoms, 4,332 k-points, 3 steps): 9 s on 16 vCPUs (Intel Xeon).", "r²SCAN+rVV10 single point with band energies, 2 runs (4 atoms, 847 k-points): 5 s (bands at 3 k-points) and 13 s (bands at 300 k-points) on 4 vCPUs (Intel Xeon).", "Together these used 7.1 vCPU-minutes."]}}